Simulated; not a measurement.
{"formula": "Ag6MgBr8", "space_group": "Fm-3m", "property": "Bader charges", "method": {"name": "r²SCAN+rVV10, with Bader's analysis of the density", "program": "our DFT code", "known_error": "In our tests on over 100 crystals, our DFT code's and VASP's mean charges of an element differed by 0.01 e in the median, and by about 0.3 e at most, in perchlorates, where our DFT code's match a calculation with all the electrons."}, "notes": ["Sites are numbered by element in the order of the structure's list, and are given only where an element's atoms differ by 0.05 e or more.", "A Bader charge is not an oxidation state: in a salt it's usually smaller, and in an alloy it also counts how the atoms share the space.", "Our own script averages the atoms' charges, and gives any maximum of the density on a bond between two like atoms of a non-metal or metalloid to those atoms.", "The remaining notes are on the crystal's structure and ground state.", "r²SCAN+rVV10 puts Cu's and Ag's filled d levels too high, so such a compound's gap is typically 1 to 2 eV too narrow, and can close."], "structure": {"cell": {"a": 11.424}, "sites": [["Ag", "24d", 0, 0.25, 0.25], ["Mg", "4a", 0, 0, 0], ["Br", "8c", 0.25, 0.25, 0.25], ["Br", "24e", 0.2369, 0, 0]], "relaxed_in": "r²SCAN+rVV10", "starting_structure": "a calculated one, made by putting other elements into a structure from the Materials Project or the Crystallography Open Database and relaxing it with the learned potential PET-OMat"}, "values": {"mean_charges_e": {"Ag": 0.53, "Mg": 1.71, "Br": -0.61}, "charges_of_unlike_sites_e": {"Br1": -0.53, "Br2": -0.64}, "mean_basin_volumes_Å3": {"Ag": 19.7, "Mg": 6.1, "Br": 30.6}}, "ground_state": {"method": "r²SCAN+rVV10", "program": "our DFT code", "energy_above_hull_meV_per_atom": 11, "magnetic_order": "none"}, "run_times": {"this_property": ["Our DFT code, r²SCAN+rVV10 single point with Bader charges (15 atoms, 5×5×5 k-mesh): 44 s on 4 vCPUs (Intel Xeon)."]}}